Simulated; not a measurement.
{"formula": "Ta3Ru5", "space_group": "Pbam", "property": "Mössbauer parameters", "of": {"nucleus": "99Ru"}, "method": {"name": "r²SCAN", "program": "dft", "known_error": "In our tests its isomer shifts missed 11 measured ones by 0.06 mm/s on average, of a range of 1.9."}, "notes": ["The parameters are for atoms at rest. Velocities are for the γ ray of 89.4 keV. The coupling is eQVzz, for the excited level's tabulated quadrupole moment Q of +231 mb (Stone, IAEA, INDC(NDS)-0833, 2021). A site's number counts its element's sites in the structure's order.", "The isomer shift is against Ru metal, from the density at the nucleus by a straight line that is fitted to the measured shifts of 11 sites. Four of those are complex ions, which we calculated in salts of our own choice. We haven't compared this nucleus's calculated couplings with measured ones.", "Spin–orbit coupling is left out, which can move the gradients at and beside Ta. In our tests it moved some heavy elements' by next to nothing, and Bi's in Bi₂Se₃ by over half."], "structure": {"cell": {"a": 5.407, "b": 10.481, "c": 4.298}, "sites": [["Ta", "2a", 0, 0, 0], ["Ta", "4h", 0.1507, 0.3578, 0.5], ["Ru", "2c", 0, 0.5, 0], ["Ru", "4g", 0.1276, 0.7642, 0], ["Ru", "4h", 0.1742, 0.1082, 0.5]], "relaxed_in": "r²SCAN", "starting_structure": "a guess, made by putting other elements into another crystal's structure, and relaxing or resizing it with learned potentials"}, "values": {"sites": {"Ru1": {"isomer_shift_mm_per_s": -0.1, "quadrupole_coupling_mm_per_s": 0.46, "Vzz_1e21_V_per_m2": 5.97, "asymmetry": 0.52, "Vzz_axis": "at 44° to its shortest bond (to Ta)"}, "Ru2": {"isomer_shift_mm_per_s": -0.09, "quadrupole_coupling_mm_per_s": -0.38, "Vzz_1e21_V_per_m2": -4.87, "asymmetry": 0.67, "Vzz_axis": "towards a neighbouring Ru"}, "Ru3": {"isomer_shift_mm_per_s": -0.07, "quadrupole_coupling_mm_per_s": -0.44, "Vzz_1e21_V_per_m2": -5.64, "asymmetry": 0.7, "Vzz_axis": "at 44° to its shortest bond (to Ta)"}}, "mean_isomer_shift_mm_per_s": -0.08}, "ground_state": {"method": "r²SCAN", "program": "dft", "energy_above_hull_meV_per_atom": 0, "magnetic_order": "none"}, "notes_on_the_results": {"notes": ["By Löwdin's projections, Ru1's d orbitals hold 7.33 electrons, and dxy + dx²−y² − (dxz + dyz)/2 − dz² is +0.06, with z along the axis of Vzz; Ru2's d orbitals hold 7.30 electrons, and dxy + dx²−y² − (dxz + dyz)/2 − dz² is −0.03, with z along the axis of Vzz; Ru3's d orbitals hold 7.36 electrons, and dxy + dx²−y² − (dxz + dyz)/2 − dz² is −0.06, with z along the axis of Vzz. These counts move charge from anions to cations, so they compare only between sites with like neighbours, and to about 0.03 electron. A positive imbalance makes Vzz more positive, but uneven p orbitals, which aren't counted, often outweigh it."]}, "run_times": {"this_property": ["r²SCAN single point with electric field gradients, 2 runs (16 atoms): 19 s (378 k-points) and 35 s (792 k-points) on 16 vCPUs (Intel Xeon).", "r²SCAN single point (16 atoms, 378 k-points): 23 s on 16 vCPUs (Intel Xeon).", "Together these used 21 vCPU-minutes."]}}